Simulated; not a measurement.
{"formula": "NaAgInCl6", "space_group": "P312", "property": "Bader charges", "method": {"name": "r²SCAN+rVV10, with Bader's analysis of the density", "program": "our DFT code", "known_error": "In our tests on over 100 crystals, our DFT code's and VASP's mean charges of an element differed by 0.01 e in the median, and by about 0.3 e at most, in perchlorates, where our DFT code's match a calculation with all the electrons."}, "notes": ["A Bader charge is not an oxidation state: in a salt it's usually smaller, and in an alloy it also counts how the atoms share the space.", "Our own script averages the atoms' charges, and gives any maximum of the density on a bond between two like atoms of a non-metal or metalloid to those atoms.", "Electrons between the atoms, as in an electride, count as an atom's unless the density has a maximum there.", "The remaining notes are on the crystal's structure and ground state.", "Without a U, r²SCAN+rVV10 can turn an insulating oxide or halide with moments into a metal.", "r²SCAN+rVV10 can give a metal moments that are too large, or that the real one lacks, and can choose the wrong order."], "caution": "The crystal's structure or ground state is in some doubt; see the notes after the results.", "structure": {"cell": {"a": 6.527, "c": 5.975}, "sites": [["Na", "1a", 0, 0, 0], ["Ag", "1d", "1/3", "2/3", 0.5], ["In", "1f", "2/3", "1/3", 0.5], ["Cl", "6l", 0.3589, 0.0077, 0.2576]], "relaxed_in": "r²SCAN+rVV10", "starting_structure": "a calculated one from the Alexandria database"}, "values": {"mean_charges_e": {"Na": 0.89, "Ag": 0.85, "In": 1.75, "Cl": -0.58}, "mean_basin_volumes_Å3": {"Na": 9.3, "Ag": 16.3, "In": 13.5, "Cl": 30.1}}, "ground_state": {"method": "r²SCAN+rVV10", "program": "our DFT code", "energy_above_hull_meV_per_atom": 33, "magnetic_order": "ferromagnetic"}, "notes_on_the_results": {"notes": ["The remaining notes are on the crystal's structure and ground state.", "The Ag ions lie on a symmetry axis and, by a rough count from the net moment, may have their d level partly filled. Uniform strains that split it led to no clearly lower state, but no run started from a Jahn–Teller distortion that alternates from ion to ion. So r²SCAN+rVV10 could have missed a gap that needs such a distortion, or an order of the orbitals or charges."]}, "run_times": {"this_property": ["Our DFT code, r²SCAN+rVV10 single point with Bader charges (9 atoms, 768 k-points, spin-polarised): 87 s on 16 vCPUs (Intel Xeon)."]}}